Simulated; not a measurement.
{"formula": "ZnInAlO4", "space_group": "Cmcm", "property": "infrared spectrum", "method": {"name": "r²SCAN, from the harmonic vibrations at Γ and the Born charges", "program": "dft", "known_error": "In our tests of r²SCAN on 200 measured infrared and Raman lines of 41 crystals, half of the frequencies were within 1.6% and nine in ten within 7%, soft ones worst, but no intensity was compared with a measurement."}, "notes": ["By symmetry, the optical modes are 6Ag + 5B1g + 2B2g + 5B3g, seen in Raman spectra alone; 6B1u + 7B2u + 5B3u, seen in infrared spectra alone; and 3Au, seen in neither.", "Only a few kinds of bond are examined in naming a mode's motion, so it may also stretch others.", "The lines are at their harmonic, transverse frequencies. Stability away from Γ wasn't calculated. Intensities are areas, averaged over directions and for a mole of the formula as it's written. A relative one has the largest as 100, and is null where symmetry forbids the line. Brackets give the direction of the field that is absorbed. Only the main shares of the kinetic energy are given.", "The remaining notes are on the crystal's structure and ground state.", "The gap of an oxide of Zn, Cd, In or tetravalent Sn in r²SCAN is often half the real one."], "caution": "Some of these results are doubtful; see the notes after them.", "values": {"infrared_active_lines": 18, "strongest_line_cm-1": 618, "its_intensity_km_per_mol": 754, "total_intensity_km_per_mol": 4420, "highest_polar_longitudinal_frequency_cm-1": 864, "lines": [{"frequency_cm-1": 80, "symmetry": "B3g", "relative_intensity": null, "raman_active": true, "kinetic_energy": "Zn 62%, O 23%, Al 16%"}, {"frequency_cm-1": 109, "symmetry": "B1g", "relative_intensity": null, "raman_active": true, "kinetic_energy": "Zn 97%"}, {"frequency_cm-1": 124, "symmetry": "B3u (∥ a)", "relative_intensity": 30, "raman_active": false, "kinetic_energy": "Zn 59%, O 35%"}, {"frequency_cm-1": 127, "symmetry": "Au", "relative_intensity": null, "raman_active": false, "kinetic_energy": "In 96%"}, {"frequency_cm-1": 130, "symmetry": "B1u (∥ c)", "relative_intensity": 0, "raman_active": false, "kinetic_energy": "In 59%, Zn 31%"}, {"frequency_cm-1": 160, "symmetry": "Au", "relative_intensity": null, "raman_active": false, "kinetic_energy": "O 99%"}, {"frequency_cm-1": 163, "symmetry": "Ag", "relative_intensity": null, "raman_active": true, "kinetic_energy": "Zn 86%"}, {"frequency_cm-1": 164, "symmetry": "B1u (∥ c)", "relative_intensity": 2, "raman_active": false, "kinetic_energy": "In 79%"}, {"frequency_cm-1": 195, "symmetry": "B3u (∥ a)", "relative_intensity": 24, "raman_active": false, "kinetic_energy": "O 47%, In 37%, Zn 16%"}, {"frequency_cm-1": 215, "symmetry": "B2u (∥ b)", "relative_intensity": 1, "raman_active": false, "kinetic_energy": "Zn 63%, In 34%"}, {"frequency_cm-1": 240, "symmetry": "B2u (∥ b)", "relative_intensity": 0, "raman_active": false, "kinetic_energy": "In 92%"}, {"frequency_cm-1": 243, "symmetry": "B1g", "relative_intensity": null, "raman_active": true, "kinetic_energy": "O 62%, Al 38%"}, {"frequency_cm-1": 290, "symmetry": "B1g", "relative_intensity": null, "raman_active": true, "kinetic_energy": "O 83%"}, {"frequency_cm-1": 312, "symmetry": "B2u (∥ b)", "relative_intensity": 49, "raman_active": false, "kinetic_energy": "O 46%, In 27%, Al 22%"}, {"frequency_cm-1": 316, "symmetry": "B2g", "relative_intensity": null, "raman_active": true, "kinetic_energy": "O 100%"}, {"frequency_cm-1": 328, "symmetry": "B1u (∥ c)", "relative_intensity": 45, "raman_active": false, "kinetic_energy": "O 45%, Zn 24%, Al 18%"}, {"frequency_cm-1": 336, "symmetry": "B3u (∥ a)", "relative_intensity": 16, "raman_active": false, "kinetic_energy": "O 64%, Al 19%, In 17%"}, {"frequency_cm-1": 344, "symmetry": "Ag", "relative_intensity": null, "raman_active": true, "kinetic_energy": "O 51%, Al 39%"}, {"frequency_cm-1": 358, "symmetry": "B3g", "relative_intensity": null, "raman_active": true, "kinetic_energy": "O 40%, Al 37%, Zn 23%"}, {"frequency_cm-1": 359, "symmetry": "B2g", "relative_intensity": null, "raman_active": true, "kinetic_energy": "O 100%"}, {"frequency_cm-1": 364, "symmetry": "B3u (∥ a)", "relative_intensity": 23, "raman_active": false, "kinetic_energy": "O 64%, Al 32%"}, {"frequency_cm-1": 425, "symmetry": "Ag", "relative_intensity": null, "raman_active": true, "kinetic_energy": "O 97%"}, {"frequency_cm-1": 426, "symmetry": "B1g", "relative_intensity": null, "raman_active": true, "kinetic_energy": "O 85%, Al 15%"}, {"frequency_cm-1": 427, "symmetry": "Au", "relative_intensity": null, "raman_active": false, "kinetic_energy": "O 98%"}, {"frequency_cm-1": 432, "symmetry": "B1u (∥ c)", "relative_intensity": 29, "raman_active": false, "kinetic_energy": "O 63%, Al 28%"}, {"frequency_cm-1": 477, "symmetry": "B2u (∥ b)", "relative_intensity": 53, "raman_active": false, "kinetic_energy": "O 64%, Al 34%"}, {"frequency_cm-1": 511, "symmetry": "B3g", "relative_intensity": null, "raman_active": true, "kinetic_energy": "O 94%"}, {"frequency_cm-1": 517, "symmetry": "B3g", "relative_intensity": null, "raman_active": true, "kinetic_energy": "O 86%"}, {"frequency_cm-1": 532, "symmetry": "B1u (∥ c)", "relative_intensity": 28, "raman_active": false, "kinetic_energy": "O 88%"}, {"frequency_cm-1": 549, "symmetry": "Ag", "relative_intensity": null, "raman_active": true, "kinetic_energy": "O 78%, Al 20%"}, {"frequency_cm-1": 566, "symmetry": "B2u (∥ b)", "relative_intensity": 42, "raman_active": false, "kinetic_energy": "O 94%"}, {"frequency_cm-1": 608, "symmetry": "B1g", "relative_intensity": null, "raman_active": true, "kinetic_energy": "O 68%, Al 32%", "motion": "stretches Al–O"}, {"frequency_cm-1": 618, "symmetry": "B3u (∥ a)", "relative_intensity": 100, "raman_active": false, "kinetic_energy": "O 67%, Al 33%", "motion": "stretches Al–O"}, {"frequency_cm-1": 682, "symmetry": "B2u (∥ b)", "relative_intensity": 10, "raman_active": false, "kinetic_energy": "O 90%", "motion": "stretches Al–O"}, {"frequency_cm-1": 701, "symmetry": "Ag", "relative_intensity": null, "raman_active": true, "kinetic_energy": "O 89%", "motion": "stretches Al–O"}, {"frequency_cm-1": 753, "symmetry": "Ag", "relative_intensity": null, "raman_active": true, "kinetic_energy": "O 78%, Al 22%", "motion": "stretches Al–O"}, {"frequency_cm-1": 775, "symmetry": "B1u (∥ c)", "relative_intensity": 88, "raman_active": false, "kinetic_energy": "O 64%, Al 36%", "motion": "stretches Al–O"}, {"frequency_cm-1": 782, "symmetry": "B3g", "relative_intensity": null, "raman_active": true, "kinetic_energy": "O 58%, Al 42%", "motion": "stretches Al–O"}, {"frequency_cm-1": 790, "symmetry": "B2u (∥ b)", "relative_intensity": 46, "raman_active": false, "kinetic_energy": "O 78%, Al 21%", "motion": "stretches Al–O"}]}, "structure": {"cell": {"a": 5.771, "b": 8.797, "c": 6.348}, "sites": [["Zn", "4c", 0, 0.3353, 0.25], ["In", "4a", 0, 0, 0], ["Al", "4c", 0, 0.6494, 0.25], ["O", "8f", 0, 0.2409, 0.5213], ["O", "8g", 0.2355, 0.5143, 0.25]], "relaxed_in": "r²SCAN", "starting_structure": "a calculated one from the Alexandria database"}, "ground_state": {"method": "r²SCAN", "program": "dft", "energy_above_hull_meV_per_atom": 92, "magnetic_order": "none"}, "notes_on_the_results": {"notes": ["The second strongest line, at 775 cm⁻¹, is 88% as strong as the strongest, so a small error could make them change places.", "The Born charges, as means over directions and each element's atoms, are 2.15 for Zn, 3.29 for In, 2.72 for Al and −2.04 for O. A line's dipole needn't follow from the mean Born charges, since their principal values run from −2.56 to −1.41 for O."]}, "run_times": {"this_property": ["r²SCAN DFPT Γ-point phonons, permittivity and Born charges with their ground state (14 atoms, 90 k-points, further k-points of its own for the field's response): 3.3 min on 4 vCPUs (Intel Xeon Platinum 8375C)."]}}